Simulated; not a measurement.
{"formula": "C24H48N2O2", "space_group": "P-1", "property": "refractive index and optical absorption", "method": {"name": "r²SCAN+rVV10 by independent particles, moved to HSE06's gap, without excitons, local fields, phonons or spin–orbit coupling", "program": "dft", "known_error": "In our tests on three crystals of molecules or rare-gas atoms the refractive index was 6 to 9% too high, partly because their relaxed cells are denser than the measured ones."}, "notes": ["The onsets rest on HSE06's gap, which is too narrow in such crystals, and leave out excitons, which lower a real edge and so take back much of that error, or reverse it. In our two tests, that gap lay 0.3 and 0.4 eV above the measured edge of absorption.", "Coordinates of k are in the reciprocal axes of the conventional cell.", "The remaining notes are on the crystal's structure and ground state.", "In a crystal of molecules, the gap in r²SCAN+rVV10 was typically 35 to 45% narrower than by G₀W₀ in our tests."], "values": {"refractive_index_at_long_wavelengths": 1.6, "electronic_permittivity": 2.55, "refractive_index_at_589_nm": 1.61, "refractive_index_at_589_nm_by_polarisation": {"at 55° from a": 1.6, "at 39° from a": 1.61, "at 25° from c": 1.62}, "birefringence_at_long_wavelengths": 0.016, "birefringence_at_589_nm": 0.017, "abbe_number": 73, "onset_of_direct_absorption_at_1_per_μm_eV": 6.08, "onset_above_band_gap_eV": 0.09, "onset_of_direct_absorption_at_10_per_μm_eV": 8.6, "direct_absorption_at_589_nm_per_μm": 0, "efficiency_of_an_ideal_solar_cell_0.5_μm_thick_by_direct_absorption_percent": 0.0}, "structure": {"cell": {"a": 5.094, "b": 10.122, "c": 11.069, "alpha": 84.75, "beta": 79.75, "gamma": 80.05}, "sites": [["C", "2i", 0.0159, 0.4105, 0.1563], ["C", "2i", 0.0161, 0.1817, 0.2664], ["C", "2i", 0.0494, 0.6668, 0.72], ["C", "2i", 0.3122, 0.3701, 0.1011], ["C", "2i", 0.3102, 0.1383, 0.2086], ["C", "2i", 0.3493, 0.3495, 0.5907], ["C", "2i", 0.3794, 0.2191, 0.0873], ["C", "2i", 0.3734, 0.8963, 0.288], ["C", "2i", 0.3653, 0.211, 0.5438], ["C", "2i", 0.3868, 0.7562, 0.2438], ["C", "2i", 0.3867, 0.1009, 0.647], ["C", "2i", 0.4066, 0.6471, 0.348], ["H", "2i", 0.0291, 0.8725, 0.644], ["H", "2i", 0.032, 0.4809, 0.8338], ["H", "2i", 0.0688, 0.3618, 0.3446], ["H", "2i", 0.1128, 0.8472, 0.793], ["H", "2i", 0.1102, 0.6131, 0.907], ["H", "2i", 0.1219, 0.9719, 0.1007], ["H", "2i", 0.164, 0.3717, 0.6579], ["H", "2i", 0.1855, 0.9194, 0.3538], ["H", "2i", 0.2622, 0.6392, 0.6795], ["H", "2i", 0.1902, 0.2063, 0.5005], ["H", "2i", 0.2026, 0.1147, 0.7162], ["H", "2i", 0.2121, 0.7537, 0.1994], ["H", "2i", 0.2228, 0.6622, 0.4173], ["H", "2i", 0.2612, 0.1918, 0.0225], ["H", "2i", 0.3593, 0.4233, 0.0115], ["H", "2i", 0.3367, 0.4272, 0.5156], ["H", "2i", 0.4007, 0.0026, 0.611], ["H", "2i", 0.4164, 0.5487, 0.3124], ["H", "2i", 0.44, 0.1585, 0.2722], ["H", "2i", 0.4394, 0.4, 0.1607], ["H", "2i", 0.4337, 0.2631, 0.8274], ["H", "2i", 0.4068, 0.8105, 0.9507], ["H", "2i", 0.4566, 0.8068, 0.5283], ["H", "2i", 0.4538, 0.0217, 0.8735], ["O", "2i", 0.0282, 0.0427, 0.9439], ["N", "2i", 0.3617, 0.9951, 0.1819]], "relaxed_in": "r²SCAN+rVV10", "starting_structure": "a measured one from the Crystallography Open Database"}, "ground_state": {"method": "r²SCAN+rVV10", "program": "dft", "energy_above_hull_meV_per_atom": 99, "magnetic_order": "none"}, "notes_on_the_results": {"notes": ["Every transition is moved up by 1.44 eV, which makes the least direct gap 6.01 eV, as in HSE06. The band gap in HSE06 is 5.99 eV, and without phonons nothing is absorbed between the two.", "The transition across r²SCAN+rVV10's least direct gap, at a point near k = (0.09, −0.24, 0.01), is weak: its Kane energy 2|p|²/m is 0.05 eV, as a mean over polarisations. No transition at that point up to 3.0 eV higher has a mean Kane energy of 1 eV.", "Some polarisation reaches 1 per μm at 6.03 eV, and each has done so by 7.21 eV. But they don't all reach it at once until 8.12 eV.", "The remaining notes are on the crystal's structure and ground state.", "Its volume ends 6% smaller than in the measured structure from which it began. The calculation leaves out thermal and zero-point expansion."]}, "run_times": {"this_property": ["HSE06 single point with band energies (76 atoms, 12 k-points, bands at 6 k-points): 29 s on 16 vCPUs (AMD EPYC).", "r²SCAN+rVV10 single point with independent-particle optics (76 atoms, 40 k-points, 20-point k-mesh for the optics, 238 bands, k·p interpolation between the k-points): 42 s on 16 vCPUs (AMD EPYC).", "r²SCAN+rVV10 single point with independent-particle optics (76 atoms, 40 k-points, 1 k-point for the optics, 111 empty bands): 56 s on 16 vCPUs (Intel Xeon).", "Together these used 34 vCPU-minutes."]}}